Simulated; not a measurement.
{"step": "Si2H6* → 2 SiH3*", "covered_by": "PF3*, 3 in the cell, or 2.9 a nm²", "face": "δ-Ni₂Si(100)", "about": "Part of a network of reactions for the thermal atomic layer deposition of Ni2Si on itself. The slab was cut from the crystal at rev-vdW-DF2's lattice (a = 5.016, b = 3.715, c = 7.040 Å), and is 6.9 Å thick, with its lowest 44% of atoms held and Ni outermost. In rev-vdW-DF2 it had the lowest surface energy, by only 1 to 3%, of 57 endings of 9 low-index faces that aren't polar, each in its smallest cell, at chemical potentials midway between those of the film's equilibria with its two neighbouring solids. In rev-vdW-DF2's tests of this slab with Cl, CO and an adatom, a finer k-mesh than the energies' moved an energy of adsorption by up to 0.007 eV (0.5%), a wider cell (where the site was the same) by 0.009 eV (0.7%), and more held layers by 0.07 eV (5.0%), where the percentages are of those energies' mean size. The film is taken to be this form of the crystal, though it may grow in another, or be amorphous.", "method": "Plane-wave PAW DFT in our DFT code. rev-vdW-DF2 made the structures and vibrations, from starts that learned potentials proposed, and r²SCAN+rVV10, optB88-vdW and RPBE are single points on those structures. optB88-vdW is close kin to rev-vdW-DF2, so their agreement shows little. RPBE has no dispersion, so it binds large fragments too weakly, to the slab and to each other. A star marks what is adsorbed. Energies are electronic, with no zero-point energy unless they say so. PET-MAD ran with D3 dispersion. The slab is Ni48Si24, with its lowest 32 atoms held, in a cell of 1.05 nm² by 22.5 Å, with a dipole correction. Its k-mesh is 2×2 shifted for structures and 3×3 for energies, which are extrapolated from a Gaussian smearing of 0.2 eV. Each energy had a search for lower electronic states. rev-vdW-DF2's also tested for a magnet, and the other methods have spin only where it found one. In a bond or a structure the slab's atoms are marked (s) and the layer's (l), and z is from the slab's highest atom under the layer alone. Atoms count as bonded within 1.22 times the sum of their covalent radii plus 0.1 Å, and hollows of different stacking aren't told apart. Wavenumbers are with the slab held still, so by the reduced mass the stretch of a bond to one of its atoms is too low, by up to about half where that atom is much the lighter. The layer is held still too, so the stretch of a heavy atom's bond to one of its light atoms can be several times too low. The layer's copies are spectators, and whatever the equation names is added to them. Every structure has that same count, which stay whole on the slab but are arranged anew, and its energy is taken against the layer alone, as its own search arranged it, which needn't be the lowest way. What is added can squeeze the spectators into the rest of a small cell, which can cost more than on a wide face at this coverage. Only a metal atom that is added, bare or in a complex, may bond to spectators, and not if one of its ligands is their like. Any other bond to one counts as another species, and so as another step. Whether such a layer would form, or last at a process's temperature, isn't tested here. Each reactant and product is at its lowest found, in a cell of its own with the whole layer. But Si2H6* was sought by landing the free molecule, so a lower form may lie behind a barrier. A path may pass through such a form, and the values still count from the given one.", "the_layer_alone_in_rev-vdW-DF2": {"copies_by_their_bonds": {"P to 1 Ni": 3}}, "search": "The learned potential PET-MAD began 18 scans and 40 guesses with the bonds half made, tried tops in 112 further arrangements of the spectators, and refined the lowest. A further search put DFT's top on the clean face among the spectators. DFT tried only the lowest few paths, and a lower one may exist. Moves between sites, of the spectators too, are taken to be faster than the step.", "known_errors": ["Against 15 barriers of small molecules on Ru, Rh, Ir and NiAl, derived from measurements (three are those of functionals that match molecular beams, one of them RPBE), the mean absolute error was 0.41 eV (46% of the mean size) in rev-vdW-DF2, 0.50 (55%) in r²SCAN+rVV10, 0.35 (39%) in optB88-vdW and 0.16 (18%) in RPBE. On average rev-vdW-DF2 put the 7 from the gas 0.56 eV (77%) too low, the 5 splittings on the surface 0.29 eV (31%) too low and the 3 recombinations 0.28 eV (22%) too high. In rev-vdW-DF2, 29 differences between them of over 0.2 eV (0.87 on average) were 58% off, and 86% had the right sign. So rev-vdW-DF2 missed our pass mark (0.2 eV and 25%, with differences under 50% off and 85% right in sign). RPBE met it. Trends between faces are barely tested. No measured case had a halogen, a precursor or a large ligand, or was on Mo or a silicide.", "That check is of clean faces. Among spectators only two values were checked, water's binding among O on Ru and CO's barrier to burning among O on Rh (with 0.44 of a layer, against the measured 0.5), and the mean absolute error was 0.18 eV (20% of the mean size) in rev-vdW-DF2, 0.33 (37%) in r²SCAN+rVV10, 0.18 (21%) in optB88-vdW and 0.27 (30%) in RPBE. These are too few for a pass.", "A lower arrangement may exist. A fragment that is no step's reactant has seldom had such a start.", "Of 161 random states and tops on covered faces, a search twice as long from another seed found one lower by over 0.1 eV for 29 (18%), by 1.12 eV at most, and only a higher one for 25. It found one for 1 of the 2 that had none.", "In 14 random cases with no spin in the narrower cells, VASP's r²SCAN+rVV10 gave the saddles' heights over their two ends within 0.008 eV of this program's on average (1.0% of their mean size), and 0.04 eV at worst."], "outcome": "The top is a saddle that was converged on DFT's forces, with a negative curvature along its mode. DFT relaxations from its two sides gave the structures before and after it. Those could stop at 0.05 eV/Å, so either may be a shelf and no true minimum. The Si–Si distance is already 3.13 Å in the minimum before this saddle, which is past what counts as a bond. ", "top_above_the_reactants_eV": {"covered": {"RPBE": 1.0}, "clean": {"r²SCAN+rVV10": 0.95, "optB88-vdW": 0.67, "RPBE": 0.83}}, "top_above_the_free_molecule_eV": {"covered": {"r²SCAN+rVV10": -2.21, "optB88-vdW": -1.67, "RPBE": -0.47, "signs": "agree"}, "clean": {"r²SCAN+rVV10": -2.49, "optB88-vdW": -2.04, "RPBE": -1.23}}, "top_above_the_products_eV": {"covered": {"r²SCAN+rVV10": 1.6, "optB88-vdW": 1.33, "RPBE": 1.46}, "clean": {"r²SCAN+rVV10": 2.02, "optB88-vdW": 1.37, "RPBE": 1.49}}, "reaction_energy_eV": {"covered": {"rev-vdW-DF2": -0.57, "r²SCAN+rVV10": -0.72, "optB88-vdW": -0.45, "RPBE": -0.46, "range": "0.27 eV, 49% of their mean size (0.27 eV without RPBE)", "signs": "agree"}, "clean": {"rev-vdW-DF2": -0.85, "r²SCAN+rVV10": -1.06, "optB88-vdW": -0.7, "RPBE": -0.66}}, "rise_of_the_top_from_the_clean_face_eV": {"r²SCAN+rVV10": 0.28, "optB88-vdW": 0.36, "RPBE": 0.76, "signs": "agree"}, "entrance": "PET-MAD pressed the molecule through the layer onto the slab and lifted it off in several ways, and DFT relaxed only the highest point of the lowest one or two, with the height of its centre held and springs that keep its bonds from stretching far, which can raise it. A point whose layer then moved by over 0.8 Å is passed over, so the easiest way in may be lower. It lay 5.3 Å from the slab, and at -0.16 eV against the free molecule in rev-vdW-DF2. So no clear barrier over the gas was seen, but the potential may hide one further in. The layer moved by up to 0.4 Å in that relaxation, so a point further in may lie higher.", "rates": {"about": "By transition-state theory, at kT/h over the highest in free energy of the top and the two sides, with no tunnelling, diffusion or count of equivalent paths. Where two fragments meet, a constant is per site, and is to be multiplied by both coverages. The adsorbate's atoms vibrate harmonically on a rigid slab, with imaginary modes and those under 50 cm⁻¹ raised to that, which understates the entropy of what is loosely bound. They leave out the layer's own vibrations and the entropy of its arrangements.", "°C": [200, 300, 400], "forward": {"rev-vdW-DF2_zero_point_change_to_the_top_eV": 0.02, "rev-vdW-DF2_prefactor_over_the_top_at_300_°C_per_s": "6.1e+12", "log10_rate_constant_per_s": {"rev-vdW-DF2": [3.2, 4.9, 6.1], "r²SCAN+rVV10": [3.2, 4.9, 6.1], "optB88-vdW": [3.2, 4.9, 6.1], "RPBE": [1.9, 3.8, 5.2], "range": [1.3, 1.1, 0.9], "range_without_RPBE": [0.0, 0.0, 0.0]}}, "backward": {"rev-vdW-DF2_zero_point_change_to_the_top_eV": -0.03, "rev-vdW-DF2_prefactor_over_the_top_at_300_°C_per_s": "1.2e+13", "log10_rate_constant_per_s": {"rev-vdW-DF2": [-2.1, 0.6, 2.5], "r²SCAN+rVV10": [-3.7, -0.7, 1.4], "optB88-vdW": [-0.8, 1.6, 3.4], "RPBE": [-2.2, 0.5, 2.4], "range": [2.9, 2.3, 2.0], "range_without_RPBE": [2.9, 2.3, 2.0]}}, "from_the_gas": {"about": "Of an ideal gas that is trapped at every collision, and then either leaves or takes this step, on 15 sites a nm². It assumes a free way to where the path begins, which may be a ready hole in the layer, so the real chance may be orders of magnitude lower.", "collisions_per_site_and_s_at_10_Pa": [10000.0, 9300.0, 8600.0], "log10_chance_per_collision_if_the_way_in_is_free": {"rev-vdW-DF2": [0.0, 0.0, 0.0], "r²SCAN+rVV10": [0.0, 0.0, 0.0], "optB88-vdW": [0.0, 0.0, 0.0], "RPBE": [-0.6, -1.3, -1.9], "range": [0.6, 1.3, 1.9], "range_without_RPBE": [0.0, 0.0, 0.0]}}}, "in_rev-vdW-DF2": {"apart": {"Si2H6*": "Si to 2 Ni (×2); H to 1 Ni (×4)", "SiH3*": "Si to 3 Ni and 1 Si; H to 1 Ni (×2)"}, "along_the_path": {"before": {"eV_against_the_top_on_the_structures_mesh": -0.02, "parting_Si1–Si5_Å": 3.13, "bonded": "Si to 2 Ni and 1 Si; H to 1 Ni (×3); Si to 3 Ni and 1 Si"}, "top": {"eV_against_the_top_on_the_structures_mesh": 0.0, "parting_Si1–Si5_Å": 3.28, "bonded": "Si to 2 Ni and 1 Si; H to 1 Ni (×3); Si to 3 Ni and 1 Si"}, "after": {"eV_against_the_top_on_the_structures_mesh": -0.07, "parting_Si1–Si5_Å": 3.59, "bonded": "Si to 2 Ni and 1 Si (×2); H to 1 Ni (×3)"}}, "at_the_top": {"bonds_to_the_slab_Å": {"Si1–Ni(s)": [2.28, 2.35], "Si1–Si(s)": [2.82], "H3–Ni(s)": [1.63], "Si5–Ni(s)": [2.18, 2.31, 2.85], "Si5–Si(s)": [2.49], "H7–Ni(s)": [1.58], "H8–Ni(s)": [1.58]}, "own_bonds_Å": {"Si1–H2": 1.5, "Si1–H3": 1.67, "Si1–H4": 1.49, "Si5–H6": 1.48, "Si5–H7": 1.75, "Si5–H8": 1.69}, "bader_charge_e": 0.25, "bader_charges_e": {"Si1": 1.89, "H2": -0.63, "H3": -0.51, "H4": -0.64, "Si5": 1.56, "H6": -0.59, "H7": -0.4, "H8": -0.44}, "work_function_eV": {"the_layer_alone": 5.45, "with_it": 5.21}, "wavenumbers_cm-1": "118 147 171 218 297 329 399 416 423 482 520 595 629 707 938 951 1110 1192 1485 1594 1634 2115 2134 2189", "to_the_nearest_spectators_Å": ["Si1–F(l) 3.48", "Si1–P(l) 3.94", "Si5–F(l) 4.32"], "structure_Å": "Si1 0.00 0.00 1.47; H2 -0.18 1.05 2.52; H3 -1.35 -0.96 1.67; H4 1.09 -0.90 1.96; Si5 -2.80 1.69 1.22; H6 -2.30 1.48 2.60; H7 -2.32 3.38 1.18; H8 -4.43 1.37 1.51; Si(s) 0.50 -1.39 -0.93; Ni(s) 0.09 0.82 -0.65; Ni(s) -1.78 -0.73 0.11; Si(s) -2.14 1.23 -1.14; Ni(s) -2.65 3.38 -0.37; Ni(s) -4.56 1.54 -0.06; F(l) 2.92 1.73 2.24; P(l) 0.67 -3.85 2.01; F(l) -4.56 -2.14 2.15"}}, "doubts": ["Some of these results are doubtful; see the notes after them."], "notes_on_the_results": {"doubts": ["On PET-MAD 9 of 56 starts of Si2H6* broke up, so it may split where it reaches the slab, as most of those starts put it in a ready hole in the layer. Its state is only the lowest that stayed whole.", "On PET-MAD 20 of 40 starts of Si2H6* on the clean face broke up, so it may split as it lands. Its state is only the lowest that stayed whole.", "On a rigid slab the saddle has no imaginary mode, so its lowest one is left out of the rates.", "In rev-vdW-DF2 the minimum just after the top is shallow, and lies about 1.37 eV above the products' own states. The way on from there wasn't followed, so the barrier may be too low."]}, "run_times": ["a search for a fragment's layers with the learned potential PET-MAD (120 atoms): 4,139 s on 16 vCPUs (AMD EPYC).", "anneals by molecular dynamics, and relaxations with a learned potential, and not DFT (84 atoms): 119 s on one shared H100.", "relaxations with a learned potential, and not DFT (84 atoms): 1 s on one shared H100.", "rev-vdW-DF2 relaxation of a slab in our DFT code, 5 runs (84 atoms): 105 to 197 s each on 16 vCPUs (AMD EPYC).", "rev-vdW-DF2 single point on a slab in our DFT code, with a search for lower electronic states, 3 runs (84 to 92 atoms): 38 to 391 s each on 16 vCPUs (AMD EPYC).", "a search for a fragment's poses with the learned potential PET-MAD (80 atoms): 359 s on 16 vCPUs (AMD EPYC).", "a search for a step's saddles with the learned potential PET-MAD, 3 runs (80 to 92 atoms): 618 to 1,899 s each on 16 vCPUs (AMD EPYC, Intel Xeon).", "a search for a fragment's poses among spectators with the learned potential PET-MAD (92 atoms): 753 s on 16 vCPUs (AMD EPYC).", "rev-vdW-DF2 search for a saddle and its ends in our DFT code, with the learned potential PET-MAD choosing the steps, 3 runs (92 atoms): 320 to 1,004 s each on 16 vCPUs (AMD EPYC, Intel Xeon).", "r²SCAN+rVV10 single point on a slab in our DFT code, with a search for lower electronic states, 2 runs (84 to 92 atoms): 178 to 215 s each on 16 vCPUs (AMD EPYC, Intel Xeon).", "optB88-vdW single point on a slab in our DFT code, with a search for lower electronic states, 2 runs (84 to 92 atoms): 66 to 67 s each on 16 vCPUs (AMD EPYC).", "RPBE single point on a slab in our DFT code, with a search for lower electronic states, 2 runs (84 to 92 atoms): 46 to 51 s each on 16 vCPUs (AMD EPYC).", "rev-vdW-DF2 force constants of an adsorbate by finite differences in our DFT code, 2 runs (92 atoms): 277 to 389 s each on 16 vCPUs (AMD EPYC, Intel Xeon)."]}